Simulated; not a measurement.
{"formula": "Rb2MoI2Cl4", "space_group": "I4/mmm", "property": "relaxed structure and formation energy", "method": {"name": "r²SCAN+U+rVV10 (U = 2.7 eV on Mo)", "program": "dft", "known_error": "On oxides and halides with a U in our tests, it missed measured formation enthalpies by 0.03 eV per atom and volumes by 2% on average. Its competing phases and elements may have used any of our builds. Put on one zero, their energies agreed within 0.13 meV per atom in nine of ten, but about one magnetic run in fifty ended in another state."}, "notes": ["The values with spin–orbit coupling rest on a further run, with no atom moved and the spins started along c. All the others leave it out.", "The hull is built from a list of measured and predicted phases of these elements, in the same method. Most of those were relaxed by a learned potential and then loosely by DFT, which in a few left the potential's cell as it was.", "The energies of the metals with a U, and of O₂, F₂ and Cl₂, each have a shift that is fitted to measured formation enthalpies.", "The formation energy is relative to bcc Rb, Mo's fitted energy, solid I₂ and Cl₂'s fitted energy.", "Our list of phases has no other structure of this formula, so none was compared.", "Its gap is called direct or indirect in the zone of the magnetic cell, which is twice as large as the crystal's primitive cell and folds its bands.", "r²SCAN+U+rVV10 can choose the wrong magnetic order, or give one to a crystal that really has none."], "caution": "Some of these results are doubtful; see the notes after them.", "values": {"formation_energy_eV_per_atom": -1.429, "energy_above_hull_meV_per_atom": 84, "band_gap_eV": 0.96, "gap_is_direct": true, "least_direct_gap_eV": 0.96, "density_g_per_cm3": 3.77, "volume_Å3_per_atom": 32.39, "magnetic_order": "antiferromagnetic", "kind_of_order_is_decided_in_this_method": true, "net_moment_μB_per_formula_unit": 0.0, "formation_energy_with_spin_orbit_eV_per_atom": -1.424, "band_gap_with_spin_orbit_eV": 0.74, "dimensions_of_bonding": 3, "is_polar": false, "nearest_neighbours_Å": {"Mo–Cl": 2.38, "Mo–I": 2.8, "Rb–I": 3.69}, "neighbours": {"Rb": "4 I at 3.69 Å and 8 Cl at 3.74 Å [RbI₄Cl₈ cuboctahedron]", "Mo": "4 Cl at 2.38 Å and 2 I at 2.80 Å [MoCl₄I₂ octahedron]", "I": "1 Mo at 2.80 Å and 4 Rb at 3.69 Å", "Cl": "1 Mo at 2.38 Å and 4 Rb at 3.74 Å"}, "lowest_mixture_of_other_formulas": [{"formula": "Rb3Mo2Cl9", "space_group": "P6_3/mmc", "share_of_atoms": 0.691, "formation_energy_eV_per_atom": -1.771, "structure_is_from": "the Materials Project"}, {"formula": "RbI3", "space_group": "Pnma", "share_of_atoms": 0.222, "formation_energy_eV_per_atom": -0.905, "structure_is_from": "the Materials Project"}, {"formula": "Rb3Mo2I9", "space_group": "P6_3/mmc", "share_of_atoms": 0.086, "formation_energy_eV_per_atom": -1.015, "structure_is_by_analogy": true}], "energy_above_that_mixture_meV_per_atom": 84}, "structure": {"cell": {"a": 7.385, "c": 10.691}, "sites": [["Rb", "4d", 0, 0.5, 0.25], ["Mo", "2a", 0, 0, 0], ["I", "4e", 0, 0, 0.2622], ["Cl", "8h", 0.2282, 0.2282, 0]], "relaxed_in": "r²SCAN+U+rVV10 (U = 2.7 eV on Mo)", "before_relaxation": {"source": "a calculated one, made by putting other elements into a structure from the Materials Project or the Crystallography Open Database and relaxing it with the learned potential PET-OMat", "space_group": "Fmmm", "cell": {"a": 10.599, "b": 10.919, "c": 10.978}, "sites": [["Rb", "8f", 0.25, 0.25, 0.25], ["Mo", "4a", 0, 0, 0], ["I", "8h", 0, 0.2561, 0], ["Cl", "8g", 0.2241, 0, 0], ["Cl", "8i", 0, 0, 0.2179]]}}, "notes_on_the_results": {"notes": ["DFT reaches this structure both by itself and after a learned potential has taken the relaxation's first steps. No distortion of lower symmetry was looked for, except any that an order of spins or orbitals brings, so the crystal may be unstable against one.", "The crystal's relaxation began in space group Fmmm with 9 atoms in the primitive cell, and ended within 0.03 Å of the higher symmetry of space group I4/mmm.", "Occupations of the d shells' natural orbitals, out of 1 for each spin, with U = 2.7 eV on Mo: Mo, majority 0.99 × 2, 0.49, 0.46, 0.27 and minority 0.43, 0.39, 0.19, 0.14 × 2.", "The electrons with a U may settle in several states, and this is the lowest that a search found in this cell.", "The gap in r²SCAN+U+rVV10 may be too narrow, but a U on Mo or W can also open a gap in a crystal that is really a metal."]}, "run_times": {"relaxation_and_ground_state": ["r²SCAN+U+rVV10 single point, 11 runs (spin-polarised): from 12 s (9 atoms, 3×3×3 k-mesh) to 36 s (18 atoms, 32 k-points, light settings) on 4 vCPUs (Intel Xeon), summing to 3.4 min.", "r²SCAN+U+rVV10 single point, 4 runs (spin-polarised): from 8 s (18 atoms, 32 k-points, light settings) to 21 s (18 atoms, 64 k-points) on 16 vCPUs, summing to 55 s.", "r²SCAN+U+rVV10 search for the lowest filling of the orbitals, 3 runs (spin-polarised, light settings): from 48 s (18 atoms, 4 k-points) to 5.4 min (9 atoms, 2×2×2 k-mesh) on 4 vCPUs (Intel Xeon), summing to 11 min.", "r²SCAN+U+rVV10 relaxation, 4 runs (spin-polarised): from 19 s to 35 s (both of those: 18 atoms, 32 k-points, 5 steps) on 16 vCPUs, summing to 1.7 min.", "r²SCAN+U+rVV10 single point (9 atoms, 75 k-points, light settings): 20 s on 4 vCPUs (Intel Xeon).", "r²SCAN+U+rVV10 single point with band energies, 3 runs (18 atoms, spin-polarised): from 23 s (64 k-points, bands at 17 k-points) to 53 s (64 k-points, bands at 43 k-points) on 16 vCPUs (Intel Xeon), summing to 99 s.", "r²SCAN+U+rVV10+SOC single point with band energies, 2 runs (18 atoms, 36 k-points): 22 s (with a search for the band edges over many further k-points) and 53 s (bands at 10 k-points) on 16 vCPUs.", "Together these used 2.4 vCPU-hours."]}}